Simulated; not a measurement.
{"material": "amorphous As₂₁Ge₅Te₇₄", "nominal_atomic_percent": {"As": 21.0, "Ge": 5.0, "Te": 74.0}, "how_its_cells_were_made": "A learned potential (a NEP) cooled 6 melts of about 100 atoms (starting temperature 1200 K) at 0.7 K/ps, under 0.3 GPa, and another, PET-MAD, annealed them. VASP, in r²SCAN+rVV10 without spin, then relaxed each glass's atoms and volume at 0 K. The melts were cooled under a load, which was chosen to bring six trial glasses near their measured densities. So fast a quench leaves more disorder than a real glass has, and the composition may really crystallise or unmix.", "cell": "Number 6 of 6. One cell's values scatter about the glass's.", "atoms_in_the_cell": {"As": 22, "Ge": 5, "Te": 76}, "structure": {"method": "A learned potential's quench, last relaxed in r²SCAN+rVV10 by our DFT code.", "cubic_cell_side_angstrom": 15.24, "positions_angstrom": {"As": [[10.64, 11.78, 13.2], [7.17, 0.22, 14.54], [1.48, 8.96, 3.1], [2.45, 1.3, 0.29], [13.03, 8.73, 6.59], [5.47, 10.76, 11.72], [14.02, 1.13, 9.37], [7.8, 10.33, 10.93], [13.24, 8.43, 13.6], [3.04, 10.57, 2.09], [14.85, 13.45, 5.99], [8.12, 2.81, 2.12], [12.43, 13.94, 6.31], [2.67, 6.89, 2.48], [3.68, 11.11, 9.22], [9.4, 4.73, 1.25], [11.42, 8.4, 11.87], [10.91, 6.09, 4.43], [12.43, 11.41, 14.88], [4.62, 7.36, 3.95], [7.16, 9.58, 2.35], [8.71, 4.44, 14.07]], "Ge": [[3.8, 3.79, 10.11], [15.23, 3.99, 2.05], [3.8, 4.37, 6.27], [11.77, 14.53, 13.26], [14.96, 2.66, 5.56]], "Te": [[15.17, 9.17, 1.05], [12.65, 7.49, 3.08], [10.71, 9.5, 2.45], [2.16, 2.55, 2.57], [14.9, 0.69, 3.8], [12.06, 13.82, 0.63], [4.93, 10.12, 3.9], [0.03, 5.08, 4.45], [15.17, 0.28, 0.36], [10.95, 5.14, 12.83], [2.3, 1.84, 11.14], [13.51, 6.19, 10.14], [7.49, 11.75, 8.69], [12.23, 0.09, 4.08], [4.35, 13.71, 8.78], [8.07, 1.28, 10.76], [1.88, 15.08, 9.23], [4.13, 12.84, 14.66], [14.08, 8.71, 9.05], [14.89, 12.02, 8.25], [8.39, 11.88, 1.84], [11.91, 10.88, 11.06], [13.56, 1.34, 13.11], [2.94, 13.62, 12.27], [6.57, 11.65, 13.94], [7.37, 6.71, 14.05], [11.49, 11.79, 5.05], [6.27, 2.5, 0.25], [0.11, 7.55, 12.23], [5.87, 0.61, 12.24], [12.94, 2.35, 7.28], [2.02, 2.52, 6.88], [4.33, 8.45, 12.17], [7.72, 7.81, 10.31], [7.37, 5.51, 5.06], [5.38, 3.33, 8.09], [2.62, 3.58, 14.24], [3.32, 13.17, 5.91], [12.38, 2.55, 10.83], [0.14, 4.57, 8.71], [4.5, 0.25, 4.78], [8.92, 13.52, 10.54], [12.76, 3.13, 1.65], [2.01, 10.52, 7.29], [8.92, 1.39, 5.34], [10.69, 9.76, 7.09], [7.33, 6.31, 1.59], [10.16, 14.59, 8.32], [9.66, 9.3, 13.66], [2.11, 9.16, 14.02], [14.39, 12.1, 13.22], [11.56, 3.48, 4.11], [1.83, 11.37, 11.12], [3.85, 7.41, 0.18], [5.28, 3.94, 4.14], [5.36, 4.69, 12.02], [5.57, 7.53, 8.48], [9.97, 7.05, 8.49], [8.67, 9.11, 4.54], [14.41, 11.7, 4.09], [7.49, 14.97, 7.02], [3.28, 7.0, 6.28], [6.56, 9.48, 6.82], [12.85, 14.03, 9.66], [8.93, 3.82, 6.68], [12.21, 6.19, 6.75], [2.38, 5.95, 9.55], [0.67, 12.85, 0.21], [0.22, 4.94, 14.86], [6.04, 14.26, 2.93], [9.71, 0.82, 1.4], [8.23, 13.21, 4.42], [1.93, 12.67, 3.33], [9.57, 1.14, 13.82], [12.36, 6.33, 14.94], [7.77, 4.19, 10.88]]}}, "density": {"method": "The volume that VASP's r²SCAN+rVV10 gave after the learned potential's quench.", "known_error": "It was about 4% under the measured density in 32 chalcogenide glasses and films.", "g_per_cm3": 5.49}, "thermal_conductivity": {"method": "Calculated by the harmonic theory of Allen and Feldman, in r²SCAN+rVV10 without spin, by our plane-wave PAW DFT code. That relaxed the cell's atoms again at its volume, to 0.003 eV/Å, and found its force constants by perturbation theory, at 300 eV and Γ. They were interpolated to 4×4×4 wavevectors, with the long-ranged forces of the Born charges. A mode's diffusivity sums its couplings to the others by the heat flux, and we gave that sum's delta function a Gaussian's standard deviation of 0.27 meV, which is four spacings of the lower half of the modes. The modes have Bose–Einstein statistics, and the structure is frozen at every temperature. Anharmonicity, the long free paths of sound waves, any electrons' heat and a film's interfaces are left out.", "known_error": "It usually reads low, and it failed its check on changes. For about 35 chalcogenide glasses and films at room temperature, it gave a median of about 0.75 of the measured value, and 0.6 to 1.15 for eight in ten. Most bulk selenides read about 0.7, as did Ge₂Sb₂Te₅, the best-measured film, while one laboratory's films and two Te-rich glasses mostly read high. It followed the changes among bulk Ge–Ga–Se glasses, but among like tellurides it did worse than assuming none. Other temperatures are unchecked, and many such glasses soften or crystallise below 600 K.", "cautions": ["Some of these results are doubtful; see the notes after them."], "at_300_k_w_per_m_k": 0.128, "along_x_y_and_z_at_300_k_w_per_m_k": [0.123, 0.125, 0.135], "by_temperature_w_per_m_k": {"100 K": 0.121, "150 K": 0.125, "200 K": 0.126, "250 K": 0.127, "300 K": 0.128, "400 K": 0.128, "500 K": 0.128, "600 K": 0.128}, "notes_on_the_results": {"cautions": ["In this cell, some interpolated modes away from Γ are imaginary, and are left out.", "It had an imaginary mode of 4.1 cm⁻¹ at Γ, and was pushed along that and relaxed again."]}}, "dielectric_response": {"method": "Perturbation theory in r²SCAN+rVV10 by our DFT code, on one shifted k-point, with the ions' part from the harmonic modes at Γ. One soft mode can dominate that part in a cell.", "known_error": "These weren't checked against measurements, and defect levels in a quenched cell's gap can inflate them. In 99 chalcogenide cells the electronic constant was a median 6% above that of a method in VASP, and the static one 9%. In this cell, the program warned that the k-points may be too few for this response.", "electronic_dielectric_constant": 18.1, "static_dielectric_constant": 43.7, "mean_born_charges_e": {"As": 0.78, "Ge": 2.15, "Te": -0.37}}, "run_times": ["r²SCAN+rVV10 relaxation, perturbation theory with a field and Allen–Feldman sums in our DFT code (103 atoms): 7,739 s on 16 vCPUs (AMD EPYC)."]}